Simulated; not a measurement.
{"formula": "Ta4Nb3W", "space_group": "P4/mmm", "property": "relaxed structure and formation energy", "method": {"name": "r²SCAN", "program": "dft", "known_error": "On alloys and other crystals with few anions or none in our tests, it missed measured formation enthalpies by 0.05 eV per atom and volumes by 1.5% on average. Its competing phases and elements may have used any of our builds. Put on one zero, their energies agreed within 0.13 meV per atom in nine of ten, but about one magnetic run in fifty ended in another state."}, "notes": ["A learned potential took the relaxation's first steps, and DFT finished it. No distortion of lower symmetry was looked for, except any that an order of spins or orbitals brings, so the crystal may be unstable against one.", "The values with spin–orbit coupling rest on a further run, with no atom moved. All the others leave it out.", "The hull is built from a list of measured and predicted phases of these elements, in the same method. Most of those were relaxed by a learned potential and then loosely by DFT, which in a few left the potential's cell as it was.", "In our tests the cohesive energies of 22 transition metals missed by 0.4 eV per atom on average, and a compound carries its elements' errors in proportion.", "The states at the Fermi level are averaged over about 0.1 eV.", "A label such as Ta1 counts that element's sites, in the structure's order.", "The formation energy is relative to bcc Ta, bcc Nb and bcc W.", "Our list of phases has no other structure of this formula, so none was compared."], "structure": {"cell": {"a": 3.275, "c": 13.213}, "sites": [["Ta", "2g", 0, 0, 0.1266], ["Ta", "2g", 0, 0, 0.3806], ["Nb", "1c", 0.5, 0.5, 0], ["Nb", "2h", 0.5, 0.5, 0.2519], ["W", "1d", 0.5, 0.5, 0.5]], "relaxed_in": "r²SCAN", "before_relaxation": {"source": "a calculated one from the Alexandria database", "space_group": "P4/mmm", "cell": {"a": 3.285, "c": 13.283}, "sites": [["Ta", "2g", 0, 0, 0.1269], ["Ta", "2g", 0, 0, 0.3803], ["Nb", "1c", 0.5, 0.5, 0], ["Nb", "2h", 0.5, 0.5, 0.2521], ["W", "1d", 0.5, 0.5, 0.5]]}}, "values": {"formation_energy_eV_per_atom": -0.017, "energy_above_hull_meV_per_atom": 17, "cohesive_energy_eV_per_atom": 7.4, "band_gap_eV": 0.0, "states_at_fermi_level_per_eV_per_atom": 1.19, "unenhanced_sommerfeld_coefficient_mJ_per_K2_per_mol_of_atoms": 2.81, "density_g_per_cm3": 13.9, "volume_Å3_per_atom": 17.72, "magnetic_order": "none", "formation_energy_with_spin_orbit_eV_per_atom": -0.017, "band_gap_with_spin_orbit_eV": 0.0, "states_at_fermi_level_with_spin_orbit_per_eV_per_atom": 1.22, "dimensions_of_bonding": 3, "is_polar": false, "nearest_neighbours_Å": {"Ta–W": 2.8, "Ta–Nb": 2.85}, "neighbours": {"Ta1": "8 Nb (4 at 2.85 and 4 at 2.86 Å) and 6 Ta (4 at 3.28, 1 at 3.35 and 1 at 3.36 Å)", "Ta2": "4 W at 2.80 Å, 4 Nb at 2.87 Å and 6 Ta (1 at 3.16, 4 at 3.28 and 1 at 3.36 Å)", "Nb1": "8 Ta at 2.86 Å and 6 Nb (4 at 3.28 and 2 at 3.33 Å)", "Nb2": "8 Ta (4 at 2.85 and 4 at 2.87 Å), 5 Nb (4 at 3.28 and 1 at 3.33 Å) and 1 W at 3.28 Å", "W": "8 Ta at 2.80 Å, 4 W at 3.28 Å and 2 Nb at 3.28 Å"}, "lowest_mixture_of_other_formulas": [{"formula": "Ta3W", "space_group": "Immm", "share_of_atoms": 0.5, "formation_energy_eV_per_atom": -0.064, "structure_is_from": "Alexandria"}, {"formula": "Ta3Nb13", "space_group": "Amm2", "share_of_atoms": 0.353, "formation_energy_eV_per_atom": -0.003, "structure_is_from": "Alexandria"}, {"formula": "Ta2Nb3", "space_group": "C2/m", "share_of_atoms": 0.147, "formation_energy_eV_per_atom": -0.005, "structure_is_by_analogy": true}], "energy_above_that_mixture_meV_per_atom": 17}, "notes_on_the_results": {"notes": ["The relaxed crystal is itself among the listed phases, one from Alexandria.", "No lower state came from starting with parallel or opposed spins."]}, "run_times": {"relaxation_and_ground_state": ["The learned potential PET-MAD, first guess at the structure, which DFT may not use (8 atoms): 22 s on 4 vCPUs (AMD EPYC).", "r²SCAN single point, 18 runs: from 11 s (8 atoms, 256 k-points, light settings) to 30 s (16 atoms, 128 k-points, spin-polarised, light settings) on 4 vCPUs (AMD EPYC), summing to 5.4 min.", "r²SCAN single point, 2 runs (16 atoms, 128 k-points, spin-polarised, light settings): 10 to 15 s each on 16 vCPUs (AMD EPYC).", "r²SCAN relaxation (8 atoms, 256 k-points, 5 steps): 17 s on 4 vCPUs (AMD EPYC).", "r²SCAN single point with band energies (8 atoms, 288 k-points, bands at 169 k-points): 25 s on 4 vCPUs (AMD EPYC).", "r²SCAN single point with density of states (8 atoms, 243 k-points, 1,944-point k-mesh for the density of states): 16 s on 4 vCPUs (AMD EPYC).", "r²SCAN+SOC single point with density of states (8 atoms, 243 k-points, 1,944-point k-mesh for the density of states): 23 s on 16 vCPUs (AMD EPYC).", "Together these used 40 vCPU-minutes."]}}